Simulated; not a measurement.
{"formula": "RbPdNp2S4", "space_group": "Cmcm", "property": "orbital make-up of the electronic states", "method": {"name": "r²SCAN, with Löwdin's projections of the states", "program": "our DFT code", "known_error": "In our tests on 61 crystals, our DFT code and VASP agreed within 0.05 eV on a centre and 1 point on a share nine times in ten, but another choice of orbitals often changes a share by 10 to 60% of itself, and typically moves a centre by 0.1 eV, or by 0.3 for an early metal's d and 0.7 for a metal's p."}, "notes": ["Our DFT code projects the states on free atoms' orbitals, made orthogonal by Löwdin's method, and our own script averages over energy, so counts and shares are approximate.", "A shell's centre is the mean energy of the middle 80% of its filled states, over all its element's atoms, and its marks are the means around their 10% and 90% points. Its count includes its share of the bonds, so a formally empty shell has one too.", "Energies are from the Fermi level, and states are counted down to −12 eV, or −17 for Rb 4p, Np 6d and S 3p. A shell may have gaps between its marks, so its centre is a mean and needn't be a level. Weight in a distant band can pull a mark far out, and the centre too.", "In reality the 5f states of Np are much changed by spin–orbit coupling and by correlation, which are left out, so their figures are only a rough guide.", "Densities of states are of both spins, and are converged to about 5%, except beside narrow peaks and in dips. Those at the Fermi level are averaged over about 0.1 eV, so beside a steep edge they take in its tail.", "The empty d shell of Rb isn't projected on, though those of Ca, Sr and Ba are. So the other atoms' figures take in part of that weight, and can read up to about a fifth higher than they would beside one of those three.", "The rest of the states lies in shells that aren't named, such as most elements' outer s, or in no orbital, as between the atoms. Most metals' empty p shells aren't projected on, so their neighbours' counts and shares take in part of that weight.", "The d shell of Np is wide enough to take in part of the neighbours' states, so its weight in the filled states and at the Fermi level can be too high.", "These states are calculated without spin–orbit coupling, which would split Rb 4p.", "The remaining notes are on the crystal's structure and ground state.", "A partly filled 5f shell has several states in r²SCAN, and a calculation can end in one that is up to 0.1 eV per atom above the lowest, with another gap and another ranking of the magnetic orders. In our tests, r²SCAN's volumes for metals with moments on uranium, plutonium or americium ran from 6% too small to 15% too large.", "The ground state's moments on neptunium are the spins alone, without the orbital moments that spin–orbit coupling brings. The real moments on neptunium, and their order, may be quite different, and in many such metals they vanish.", "DFT can miss strong correlation in the 5f bands of neptunium, so the real states at the Fermi level may be quite different.", "r²SCAN can give a metal moments that are too large, or that the real one lacks, and can choose the wrong order."], "caution": "The crystal's structure or ground state is in some doubt; see the notes after the results.", "values": {"filled_shells": {"Rb 4p": {"electrons_per_atom": 6.0, "centre_eV": -11.18, "lower_mark_eV": -11.3, "upper_mark_eV": -11.1}, "Pd 4d": {"electrons_per_atom": 9.2, "centre_eV": -2.49, "lower_mark_eV": -4.7, "upper_mark_eV": -0.7}, "Np 6d": {"electrons_per_atom": 2.1, "centre_eV": null, "lower_mark_eV": null, "upper_mark_eV": -1.3}, "Np 5f": {"electrons_per_atom": 4.1, "centre_eV": -0.85, "lower_mark_eV": -2.3, "upper_mark_eV": -0.4}, "S 3p": {"electrons_per_atom": 4.6, "centre_eV": -3.49, "lower_mark_eV": -5.0, "upper_mark_eV": -1.5}}, "states_at_the_fermi_level_per_eV_per_atom": 0.21, "mean_states_per_eV_per_atom_in_ranges_from_the_fermi_level": {"−1.5 to 0 eV": 1.02, "−0.3 to 0 eV": 0.49, "0 to 0.3 eV": 0.21, "0 to 1.5 eV": 0.49}, "shares_at_the_fermi_level_percent": {"Np 5f": 41, "Pd 4d": 26, "S 3p": 25, "Np 6d": 5, "the rest": 3}, "states_at_the_fermi_level_per_eV_per_atom_of_its_element": {"Pd 4d": 0.44, "Np 6d": 0.045, "Np 5f": 0.34, "S 3p": 0.1}}, "structure": {"cell": {"a": 4.11, "b": 13.84, "c": 13.898}, "sites": [["Rb", "4c", 0, 0.109, 0.25], ["Pd", "4c", 0, 0.8371, 0.25], ["Np", "8f", 0, 0.3657, 0.0653], ["S", "4a", 0, 0, 0], ["S", "4c", 0, 0.4294, 0.25], ["S", "8f", 0, 0.2621, 0.604]], "relaxed_in": "r²SCAN", "starting_structure": "a calculated one from the Alexandria database"}, "ground_state": {"method": "r²SCAN", "program": "our DFT code", "energy_above_hull_meV_per_atom": 7, "magnetic_order": "ferromagnetic", "kind_of_order_is_decided_in_this_method": false}, "notes_on_the_results": {"notes": ["Part of Np 6d lies far down, among the s bands, which pull its lower mark down to −13.1 eV, and can pull its centre too, which comes out at −4.62 eV, so neither is given as a value.", "Within 1.5 eV of the Fermi level the density of states, per eV and atom and averaged over about 0.1 eV, is highest (1.90) at −0.85 eV. It stays above half of that from −1.03 to −0.48 eV. Within 1.5 eV of the Fermi level it is lowest (0.086) at +0.75 eV.", "The remaining notes are on the crystal's structure and ground state.", "The magnetic order is undecided, since the states that were compared may fill their orbitals differently."]}, "run_times": {"this_property": ["Our DFT code, r²SCAN single point with density of states (16 atoms, 243 k-points, 1,445-point k-mesh for the density of states, spin-polarised): 17 min on 16 vCPUs (Intel Xeon)."]}}